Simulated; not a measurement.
{"formula": "RbAgZnCl4", "space_group": "P2_1/m", "property": "effective masses", "method": {"name": "r²SCAN+rVV10 without spin–orbit coupling or phonons, as the bare bands' conductivity masses, averaged over each edge's carriers at 300 K", "program": "The DFT code and BoltzTraP2 26.3.1", "known_error": "We have no test on bands as narrow as its holes', whose masses depend strongly on the functional, and whose real carriers often hop as small polarons, while in our tests the electrons' masses of 12 semiconductors were 8% off HSE06's."}, "notes": ["A carrier's mass is the harmonic mean over directions.", "The distance to the next band is the least at one k-point, among the states within 0.1 eV of the edge.", "Values are capped at 50 mₑ. A heavier mass is only rough, and the interpolation's noise can make it far too light.", "Coordinates of k are in the reciprocal axes of the conventional cell.", "The remaining notes are on the crystal's structure and ground state.", "r²SCAN+rVV10 puts Cu's and Ag's filled d levels too high, so such a compound's gap is typically 1 to 2 eV too narrow, and can close."], "structure": {"cell": {"a": 6.188, "b": 6.965, "c": 8.809, "beta": 107.67}, "sites": [["Rb", "2e", 0.2458, 0.25, 0.4331], ["Ag", "2e", 0.3156, 0.25, 0.9684], ["Zn", "2e", 0.7094, 0.25, 0.8194], ["Cl", "2e", 0.8509, 0.25, 0.6131], ["Cl", "2e", 0.9618, 0.25, 0.0615], ["Cl", "4f", 0.4582, -0.0006, 0.7819]], "relaxed_in": "r²SCAN+rVV10", "starting_structure": "a calculated one from the Alexandria database"}, "values": {"electron_mass_mₑ": 0.42, "electron_masses_by_direction_mₑ": {"at 3° from a": 0.4, "along b": 0.41, "at 3° from the normal to the ab plane": 0.45}, "electron_density_of_states_mass_mₑ": 0.41, "effective_density_of_conduction_states_at_300_K_per_cm3": 6.6e+18, "conduction_bottom_at": "Γ", "distance_to_the_next_conduction_band_eV": 1.29, "hole_mass_mₑ": 3.1, "hole_masses_by_direction_mₑ": {"along b": 1.1, "along c": 40, "normal to the bc plane": "over 50"}, "hole_density_of_states_mass_mₑ": 7.3, "effective_density_of_valence_states_at_300_K_per_cm3": 5e+20, "valence_top_at": "zone-boundary point k = (0, 0, 0.5)", "distance_to_the_next_valence_band_eV": 0.21}, "ground_state": {"method": "r²SCAN+rVV10", "program": "dft", "energy_above_hull_meV_per_atom": 17, "magnetic_order": "none"}, "notes_on_the_results": {"notes": ["Holes, whose edge lies at the zone-boundary point k = (0, 0, 0.5): 1.07 mₑ along b, 39.6 along c and 580 normal to the bc plane, with a harmonic mean of 3.12. Their density-of-states mass, with all bands and valleys, is 7.33 mₑ. At the edge's own wavevector, the next band lies 0.33 eV lower. Among the states within 0.1 eV of the edge, that vertical distance falls to about 0.21 eV."]}, "run_times": {"this_property": ["r²SCAN+rVV10 single point with band energies, 5 runs (14 atoms, 24 k-points): from 14 s (bands at 48 k-points) to 49 s (bands at 257 k-points) on 16 vCPUs (Intel Xeon), summing to 2.6 min.", "r²SCAN+rVV10 single point with band energies (14 atoms, 24 k-points, bands at 12 k-points): 28 s on 4 vCPUs (Intel Xeon).", "BoltzTraP2, band interpolation and Boltzmann transport (14 atoms, 5 bands, 574 irreducible k-points): 19 s on 4 vCPUs (AMD EPYC).", "Together these used 44 vCPU-minutes."]}}